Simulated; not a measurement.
{"formula": "Rb2(O2)Br", "space_group": "C2/m", "property": "magnetic ground state among collinear orders", "method": {"name": "r²SCAN+rVV10", "program": "dft", "known_error": "On insulators without a U in our tests, it told rightly whether a magnet has a net moment or is an antiferromagnet in 124 of 135, missed measured ordered moments by 0.4 μB on average, and gave an order to 9 of 22 that really have none. Its competing phases and elements may have used any of our builds. Put on one zero, their energies agreed within 0.13 meV per atom in nine of ten, but about one magnetic run in fifty ended in another state."}, "notes": ["The moments are spins alone, and a site's is that within a sphere whose radius is about 0.4 of its atom's shortest bond.", "Where the moments lie on non-metals, the gap in r²SCAN+rVV10 can be far narrower than a hybrid functional's."], "caution": "Some of these results are doubtful; see the notes after them.", "structure": {"cell": {"a": 7.525, "b": 4.825, "c": 7.742, "beta": 96.84}, "sites": [["Rb", "4i", 0.3213, 0, 0.7251], ["Br", "2a", 0, 0, 0], ["O", "4h", 0, 0.138, 0.5]], "relaxed_in": "r²SCAN+rVV10", "starting_structure": "a calculated one from the Alexandria database"}, "values": {"magnetic_order": "antiferromagnetic", "kind_of_order_is_decided_in_this_method": false, "net_moment_μB_per_formula_unit": 0.0, "site_moments_μB": {"O": [0.32, -0.32]}, "list_of_orders": [{"order": "the ground state's order (spins opposed in none of the O–O pairs at 3.49 Å, all at 3.92 Å and all at 7.74 Å)", "energy_meV_per_magnetic_atom": -0.3}, {"order": "spins opposed in none of the O–O pairs at 3.49 Å, all at 3.92 Å and none at 7.74 Å", "energy_meV_per_magnetic_atom": -0.3}, {"order": "spins opposed in all of the O–O pairs at 3.49 Å, half at 3.92 Å and all at 7.74 Å", "energy_meV_per_magnetic_atom": -0.2}, {"order": "spins opposed in all of the O–O pairs at 3.49 Å, half at 3.92 Å and none at 7.74 Å", "energy_meV_per_magnetic_atom": -0.2}, {"order": "parallel spins", "energy_meV_per_magnetic_atom": 0}]}, "ground_state": {"method": "r²SCAN+rVV10", "program": "dft", "energy_above_hull_meV_per_atom": 25}, "notes_on_the_results": {"notes": ["By their coarse meshes of k-points, the list's energies can be several meV off.", "The lowest orders that were compared lie within 1 meV per magnetic atom of each other, so in this method the crystal would order only below about 10 K, if at all, unless other pairs of spins couple more strongly.", "The magnetic order is undecided, since the lowest states are too close to rank with confidence. One of them has a net moment of 1.0 μB per formula unit, and the values are for another. Spins are parallel out to 3.49 Å, and opposed in all of the O–O pairs at 3.92 Å and in all at 4.47 Å.", "This is the lowest state found from seven collinear starts. The list's distances and energies, per O, are from rougher runs with fewer k-points, on the structure relaxed from parallel spins. With the full k-points, and relaxed only where that promised a gain, this state lies 0.3 meV per O below parallel spins. Relaxing this order promised next to no gain, so its structure is the one to which the parallel start relaxed. The gap depends on the order: in r²SCAN+rVV10 and on the same k-points, another state, with a net moment of 1.0 μB per formula unit, has a gap that is 0.21 eV narrower. The list leaves out further states, from 0.0 up."]}}